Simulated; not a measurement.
{"formula": "Rb5Nb2S4Cl9", "space_group": "Immm", "property": "spin–orbit splittings at the band edges", "method": {"name": "r²SCAN with spin–orbit coupling", "program": "dft", "known_error": "In our tests on 11 semiconductors with no atom heavier than tellurium, r²SCAN's split-off energies were typically 5% under the measured ones (in Carrier and Wei, arXiv:cond-mat/0403409), while its gaps are usually too narrow, and its spin splittings have had only one test against measurement (Sakano et al., arXiv:1205.3005)."}, "notes": ["The bands, and so the gap, were made self-consistent with spin–orbit coupling, with no atom moved.", "The crystal has an inversion, which with time reversal keeps every level twofold, so no band's spins are split.", "Coordinates of k are in the reciprocal axes of the conventional cell.", "The remaining notes are on the crystal's structure and ground state.", "The gap in r²SCAN+rVV10 is typically 20 to 30% too narrow, by our tests."], "structure": {"cell": {"a": 7.013, "b": 9.807, "c": 15.798}, "sites": [["Rb", "2a", 0, 0, 0], ["Rb", "8l", 0, 0.2798, 0.3359], ["Nb", "4j", 0.5, 0, 0.4083], ["S", "8n", 0.2528, 0.3976, 0], ["Cl", "2b", 0, 0.5, 0.5], ["Cl", "8l", 0, 0.2417, 0.1336], ["Cl", "8m", 0.2558, 0, 0.2905]], "relaxed_in": "r²SCAN+rVV10", "starting_structure": "a guess, made by putting other elements into another crystal's structure, and relaxing or resizing it with learned potentials"}, "values": {"r²SCAN_gap_without_the_coupling_eV": 1.82, "r²SCAN_gap_with_the_coupling_eV": 1.81, "valence_top_at": "near k = (0.5, 0.44, 0.28)", "conduction_bottom_at": "near k = (0.5, 0.44, 0.28)", "valence_spin_splitting_meV": 0, "valence_spin_splitting_coefficient_α_eV_Å": 0, "conduction_spin_splitting_meV": 0, "conduction_spin_splitting_coefficient_α_eV_Å": 0}, "ground_state": {"method": "r²SCAN+rVV10", "program": "dft", "energy_above_hull_meV_per_atom": 0, "magnetic_order": "none"}, "notes_on_the_results": {"notes": ["Without the coupling, neither edge is a threefold level that lies clear of the other bands, so no split-off energy is given."]}, "run_times": {"this_property": ["r²SCAN single point, 2 runs (20 atoms): 25 s (24 k-points) and 47 s (72 k-points) on 4 vCPUs (Intel Xeon).", "r²SCAN single point with band energies, 2 runs (20 atoms, 24 k-points): 13 s (bands at 46 k-points) and 14 s (bands at 21 k-points) on 16 vCPUs (Intel Xeon).", "r²SCAN+SOC single point with band energies (20 atoms, 24 k-points, with a search for the band edges over many further k-points): 26 s on 16 vCPUs (Intel Xeon).", "Together these used 19 vCPU-minutes."]}}